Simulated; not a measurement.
{"property": "XPS core-level shifts at a defect", "host": "bulk hexagonal BN", "formula": "BN", "space_group": "P6_3/mmc", "defect": "Al on a site of B next to C on a site of B", "symbol": "Al_B–C_B(+1)", "charge": 1, "series": ["Core-level shifts of C in bulk hexagonal BN", "Core-level shifts of Al in bulk hexagonal BN", "Core-level shifts of the host's atoms around a guest on a site of B next to C on a site of B in bulk hexagonal BN"], "method": "Every value is calculated by DFT, and not measured, in the plane-wave PAW program VASP 6.6.1. The cell has 168 sites, on the measured lattice (Wyckoff, Crystal Structures, volume 1, 1963), with one mean-value k-point, a cutoff of 410 eV and the PAW files Al_GW, B_GW, C and N. The start is the lowest state of this charge in an earlier search of many sites, shapes and spins, in r²SCAN and HSE06. Its relaxation is in the meta-GGA r²SCAN, as a closed shell. That state's bonds, charges and core levels are used to choose at most three atoms, within 5.5 Å of the defect. On that structure, r²SCAN, the screened hybrid HSE06 and the GGA PBEsol give each one's binding energy as the difference of two total energies (ΔSCF), without and with a whole core hole. Its electron leaves the cell, the valence electrons relax, and the atoms and the other core electrons are held. The hole has no spin, and there is no spin–orbit coupling. Such an energy holds a constant of the PAW file, so only its shift is given, from a reference in the same supercell. Our own code aligns each cell with the perfect one by its far atoms' core levels, and takes out the potential of a charged defect's images, as Kumagai and Oba's point charges (Phys. Rev. B 89, 195205) in the crystal's calculated static permittivity. Bader charges are from critic2, with the smooth valence density summed in the whole density's basins, so they can differ from all-electron ones. The warm-ups start from neutral atoms' density, which in a charged cell draws a harmless warning from VASP's mixer (BRMIX).", "definitions": "A positive shift is to a higher binding energy. It's that between two peaks of one sample, with one Fermi level, in the limit of few defects. A defect that moves the Fermi level also moves all the peaks together, which isn't counted. A charged defect's own potential is counted, with no screening by free carriers or by a nearby defect of the other sign. The initial-state part is from the Kohn–Sham core level in the ground state, and the screening part is the rest, which is negative where the electrons screen the hole better than at the reference. The final state is the one that an SCF with a closed shell reached, and there are no satellites, widths or intensities. Few atoms lie beside a dilute defect, so a shift doesn't show that its peak could be seen. A small v is a vacancy.", "lab_check": "This method missed its lab check, whose mark was a mean miss of 25%. On 36 shifts of a host's atom with one or two known bonds changed, r²SCAN's mean miss was 0.63 eV, or 56% of the measured shifts' mean size (59% in HSE06 and 52% in PBEsol). Of the 34 that were measured at 0.3 eV or more, it gave 33 the right sign and 1 almost no shift, but it gave the smaller shift of Si–H in silicon the wrong sign. All are lines of O, C, Si, Ge or As, so no metal's line was checked, and none was measured at a lone defect in a bulk crystal. They are of the same bond at a surface, at an interface or in a film, where its strain, screening and charge differ. Our shift was too large in 13 of the 14 where our defect was charged (mostly O–H), and too small in 15 of the 22 where it was neutral. On 6 shifts between two forms of a guest, mostly in heavily doped or implanted samples, r²SCAN's mean miss was 2.55 eV (89%), with every sign right. Most of that miss is from two shifts in SiO₂ between forms of opposite charge, which it made about 2.5 times too large.", "known_error": "In our tests in r²SCAN, a cell about twice as large moved 35 shifts at 16 charged defects by a mean 0.02 eV (1.5% of their mean size) and at most 0.08, and 12 shifts at 6 neutral ones by a mean 0.04 eV (6%) and at most 0.15, at a deep defect in silicon. A cutoff of 600 eV with harder PAW files for the light elements moved 20 shifts by a mean 0.01 eV (0.7%). Like atoms' core levels in the perfect cells differ by up to 0.04 eV, and mostly by under 0.01, so a shift of under 0.1 eV means little. Searching 61 defects again, with three times the random moves, found a lower state at 7 of their 183 stable charges (4%).", "notes": ["In our tests on a few gas molecules, the frozen core of this PAW file for Al put two Al 2p shifts a mean 0.15 eV (12%) off all-electron ΔSCF's in PySCF."], "lines": [{"line": "C 1s", "atom": "C1", "which": "the defect's own C", "neighbours_in_r²SCAN": "3 N at 1.33 to 1.39 Å", "Bader_charge_in_r²SCAN_e": 1.67, "against": "the line of C_N(-1) in the same crystal", "shift_eV": {"r²SCAN": 9.94, "HSE06": 10.25, "PBEsol": 9.36}, "agreement_between_methods": "The three methods agree on the sign. They span 0.89 eV, or 9% of their mean size.", "parts_in_r²SCAN_eV": {"initial_state": 9.85, "screening": 0.09}, "alignment_and_images_included_in_r²SCAN_eV": 1.45, "reference_sites_in_r²SCAN": [{"neighbours": "3 B at 1.46 Å", "Bader_charge_e": -2.5}]}, {"line": "Al 2p", "atom": "Al2", "which": "the defect's own Al", "neighbours_in_r²SCAN": "4 N at 1.74 to 2.04 Å", "Bader_charge_in_r²SCAN_e": 2.41, "against": "the line of Al_B(0) in the same crystal", "shift_eV": {"r²SCAN": 1.29, "HSE06": 1.31, "PBEsol": 1.25}, "agreement_between_methods": "The three methods agree on the sign. They span 0.06 eV, or 5% of their mean size.", "parts_in_r²SCAN_eV": {"initial_state": 1.3, "screening": -0.01}, "alignment_and_images_included_in_r²SCAN_eV": 0.67, "reference_sites_in_r²SCAN": [{"neighbours": "4 N at 1.75 to 2.09 Å", "Bader_charge_e": 2.4}]}, {"line": "N 1s", "atom": "N3", "which": "the N whose bonds the defect changes most, or one of several such, which is on or near a site of its own, 1.3 Å from the nearest part of the defect", "neighbours_in_r²SCAN": "1 C at 1.33 Å, 1 B at 1.46 Å and 1 Al at 1.80 Å", "Bader_charge_in_r²SCAN_e": -1.85, "against": "the line of N in the perfect crystal", "shift_eV": {"r²SCAN": 1.39, "HSE06": 1.41, "PBEsol": 1.32}, "agreement_between_methods": "The three methods agree on the sign. They span 0.09 eV, or 7% of their mean size.", "parts_in_r²SCAN_eV": {"initial_state": 1.51, "screening": -0.12}, "alignment_and_images_included_in_r²SCAN_eV": 0.76, "reference_sites_in_r²SCAN": [{"neighbours": "3 B at 1.45 Å", "Bader_charge_e": -2.22}]}], "structure_in_r²SCAN": {"shape": "One C lies on a 3-fold site of B, with 3 N at 1.33 to 1.39 Å. One Al lies 0.98 Å from a 3-fold site of B, with 4 N at 1.74 to 2.04 Å. Those two atoms are 2.73 Å apart.", "largest_force_eV_per_Å": 0.03, "nearest_and_most_shifted_atoms": {"columns": "atom, x, y and z (Å from the defect's middle), Bader charge (e), and initial-state shift (eV; Al 2p, B 1s, C 1s and N 1s) from its own site in the perfect crystal, or for one of the defect's own atoms from its reference", "rows": ["C1 1.291 -0.013 -0.436 +1.67 +9.85", "Al2 -1.291 0.013 0.436 +2.41 +1.30", "N3 0.182 -0.736 -0.276 -1.85 +1.51", "N4 2.478 -0.684 -0.562 -1.83 +2.43", "N5 1.246 1.380 -0.447 -1.80 +2.47", "N6 -2.678 -0.796 -0.241 -2.25 -0.51", "N7 -1.281 1.622 -0.237 -2.24 -0.33", "N8 -1.276 -0.005 2.478 -2.30 +2.19", "B9 3.759 0.031 -0.569 +2.22 +1.15", "B10 2.486 -2.173 -0.567 +2.22 +1.29", "B11 2.499 2.162 -0.521 +2.22 +1.24", "B12 0.035 -2.181 -0.456 +2.22 +1.23", "B13 -0.038 2.211 -0.441 +2.21 +0.99", "B14 -3.839 -0.007 -0.436 +2.22 +0.30", "B15 -2.581 -2.182 -0.445 +2.22 +0.40", "B16 -2.548 2.237 -0.437 +2.23 +0.40", "B17 -1.277 1.479 2.729 +2.21 +1.43", "B18 -2.563 -0.747 2.725 +2.21 +1.39", "B19 0.005 -0.745 2.735 +2.21 +1.45"]}, "references": {"Al_B(0)": "One Al lies 0.96 Å from a 3-fold site of B, with 4 N at 1.75 to 2.09 Å.", "C_N(-1)": "One C lies on a 3-fold site of N, with 3 B at 1.46 Å."}, "primitive_cell_Å": ["2.5040 0.0000 0.0000", "-1.2520 2.1685 0.0000", "0.0000 0.0000 6.6610"], "supercell_matrix": [[-2, 3, -1], [-2, 3, 1], [5, 3, -1]], "nearest_image_Å": 12.8}, "run_times": ["r²SCAN relaxation in VASP, with core levels and a triplet's single point, 3 runs (168 atoms): 270 to 546 s each on 16 vCPUs (AMD EPYC, Intel Xeon).", "r²SCAN relaxation of the perfect cell in VASP, with core levels (168 atoms): 107 s on 16 vCPUs (AMD EPYC).", "r²SCAN single point in VASP, and its Bader charges in critic2, 4 runs (168 atoms): 137 to 213 s each on 16 vCPUs (AMD EPYC, Intel Xeon).", "r²SCAN single points without a core hole and with each, in VASP, from a semilocal warm-up, 4 runs (168 atoms): 329 to 566 s each on 16 vCPUs (AMD EPYC, Intel Xeon).", "HSE06 single point without a core hole, in VASP, from a semilocal warm-up, 4 runs (168 atoms): 433 to 616 s each on 16 vCPUs (AMD EPYC, Intel Xeon).", "HSE06 single point with a core hole, in VASP, from a semilocal warm-up, 6 runs (168 atoms): 460 to 516 s each on 16 vCPUs (AMD EPYC, Intel Xeon).", "PBEsol single points without a core hole and with each, in VASP, from a semilocal warm-up, 4 runs (168 atoms): 113 to 246 s each on 16 vCPUs (AMD EPYC).", "PBEsol single point without a core hole, in VASP, from a semilocal warm-up (168 atoms): 57 s on 16 vCPUs (AMD EPYC)."]}